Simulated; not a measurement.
{"formula": "KNiAl2(PO4)3·2H2O", "space_group": "C2/c", "property": "dielectric response", "method": {"name": "r²SCAN+U (U = 2.4 eV on Ni) finite displacements for the vibrations and the Born charges, by forces and Berry phases, and HSE06 perturbation theory for the electronic permittivity, at 0 K, in its magnetic order", "program": "dft", "known_error": "In our tests of this method on magnetic insulators in which HSE06 gave a value, most of them with a U, the electronic permittivity was typically 5% from the measured one (12 crystals, whose mean errors reached 10%), and the static one typically 7% (15, many measured at room temperature, whose mean errors reached 21%), but no tested crystal was molecular or hydrogen-bonded."}, "notes": ["Perturbation theory here doesn't take r²SCAN with spin, so the electronic permittivity is HSE06's, on the same structure.", "Harmonic stretches of bonds to H lie several per cent above the real ones.", "Any group that turns in the real crystal, and would add to the static permittivity, is held here in one orientation.", "The indices and the reflectance, at normal incidence, hold well below the gap and above the vibrations, and the polarisability is by Clausius and Mossotti's relation. A single permittivity is a mean over directions, and the single index and the reflectance follow from the mean electronic permittivity. The principal indices are listed lowest first, and the birefringence is their spread.", "Tensors have x along a and y in the plane of a and b, and a Born tensor is that of the atom at its site's listed position, with a row for each direction of the field. An element's sites are numbered in the structure's order.", "The listed frequencies are harmonic, at Γ and transverse, with each degenerate set given once. Stability away from Γ wasn't calculated.", "The remaining notes are on the crystal's structure and ground state.", "In our tests on oxides of divalent Mn or Ni, the gap in r²SCAN with a U was mostly too narrow, by up to 1.8 eV.", "r²SCAN+U can choose the wrong magnetic order, or give one to a crystal that really has none."], "caution": "The crystal's structure or ground state is in some doubt; see the notes after the results.", "structure": {"cell": {"a": 13.067, "b": 10.074, "c": 8.709, "beta": 107.88}, "sites": [["K", "4e", 0, 0.1361, 0.25], ["Ni", "4e", 0, 0.7777, 0.25], ["Al", "8f", 0.1712, 0.4234, 0.5724], ["H", "8f", 0.1461, 0.2773, 0.0471], ["H", "8f", 0.1498, 0.127, 0.9985], ["P", "4e", 0, 0.5027, 0.25], ["P", "8f", 0.2086, 0.1247, 0.6751], ["O", "8f", 0.0621, 0.4121, 0.3876], ["O", "8f", 0.0727, 0.3996, 0.6946], ["O", "8f", 0.0963, 0.0957, 0.6822], ["O", "8f", 0.1026, 0.2038, 0.9878], ["O", "8f", 0.2052, 0.4171, 0.1655], ["O", "8f", 0.2257, 0.0462, 0.5332], ["O", "8f", 0.2323, 0.2723, 0.6574]], "relaxed_in": "r²SCAN+U (U = 2.4 eV on Ni)", "starting_structure": "a calculated one from the Materials Project"}, "values": {"static_permittivity": 7.15, "electronic_permittivity": 2.45, "ionic_permittivity": 4.69, "refractive_index": 1.57, "principal_refractive_indices": [1.553, 1.565, 1.578], "birefringence": 0.025, "reflectance_below_the_gap": 0.049, "electronic_polarisability_Å3_per_formula_unit": 21.2, "static_permittivity_tensor": [[7.14, 0, 0.66], [0, 5.46, 0], [0.66, 0, 8.84]], "electronic_permittivity_tensor": [[2.45, 0, -0.01], [0, 2.49, 0], [-0.01, 0, 2.41]], "born_charges_e": [{"site": "K", "mean": 1.25, "tensor": [[1.22, 0, -0.02], [0, 1.35, 0], [0.01, 0, 1.18]]}, {"site": "Ni", "mean": 2.05, "tensor": [[2.18, 0, 0.02], [0, 2.1, 0], [0.07, 0, 1.87]]}, {"site": "Al", "mean": 3.06, "tensor": [[3.18, 0.23, -0.34], [-0.33, 2.86, -0.19], [-0.38, 0.07, 3.13]]}, {"site": "H1", "mean": 0.58, "tensor": [[0.35, 0.2, 0.11], [0.15, 0.77, 0.31], [0.11, 0.44, 0.63]]}, {"site": "H2", "mean": 0.55, "tensor": [[0.42, -0.2, -0.05], [-0.25, 0.84, -0.09], [0, -0.18, 0.39]]}, {"site": "P1", "mean": 3.37, "tensor": [[3.23, 0, 0.25], [0, 3.4, 0], [0.11, 0, 3.48]]}, {"site": "P2", "mean": 3.44, "tensor": [[3.6, -0.17, 0], [-0.37, 3.34, -0.15], [-0.11, -0.2, 3.39]]}, {"site": "O1", "mean": -1.63, "tensor": [[-1.39, 0.21, -0.47], [0.29, -1.36, 0.57], [-0.46, 0.48, -2.14]]}, {"site": "O2", "mean": -1.62, "tensor": [[-1.91, 0.2, 0.46], [0.19, -1.72, -0.04], [0.48, -0.12, -1.25]]}, {"site": "O3", "mean": -1.55, "tensor": [[-2.38, 0.05, 0.16], [0.22, -1.23, -0.02], [0.21, 0, -1.04]]}, {"site": "O4", "mean": -1.02, "tensor": [[-0.76, 0.01, -0.11], [0.07, -1.11, -0.05], [-0.15, -0.1, -1.19]]}, {"site": "O5", "mean": -1.76, "tensor": [[-1.46, 0.26, -0.48], [0.28, -1.69, 0.44], [-0.44, 0.4, -2.13]]}, {"site": "O6", "mean": -1.7, "tensor": [[-1.73, 0.1, 0.55], [0.24, -1.51, -0.43], [0.57, -0.41, -1.86]]}, {"site": "O7", "mean": -1.67, "tensor": [[-1.22, -0.01, 0.05], [0, -2.61, 0.37], [0.07, 0.4, -1.19]]}], "infrared_active_frequencies_cm-1": [48, 85, 111, 115, 123, 131, 137, 140, 172, 176, 184, 186, 203, 215, 220, 230, 254, 262, 272, 276, 290, 307, 332, 333, 348, 356, 358, 360, 376, 380, 404, 439, 448, 464, 488, 499, 513, 525, 538, 552, 559, 564, 566, 593, 605, 633, 651, 664, 674, 712, 750, 759, 807, 823, 989, 1000, 1019, 1026, 1038, 1051, 1082, 1096, 1111, 1135, 1172, 1173, 1642, 1643, 3452, 3462, 3549, 3556], "permittivity_that_each_adds": [1.45, 0.44, 0.03, 0.2, 0.06, 0.05, 0.01, 0.11, 0.02, 0.0, 0.0, 0.03, 0.05, 0.11, 0.05, 0.07, 0.01, 0.01, 0.08, 0.03, 0.01, 0.02, 0.12, 0.0, 0.0, 0.09, 0.01, 0.01, 0.34, 0.02, 0.0, 0.11, 0.03, 0.0, 0.15, 0.05, 0.1, 0.03, 0.05, 0.0, 0.03, 0.01, 0.0, 0.07, 0.0, 0.01, 0.02, 0.08, 0.0, 0.0, 0.03, 0.04, 0.0, 0.0, 0.05, 0.01, 0.04, 0.08, 0.02, 0.01, 0.08, 0.06, 0.04, 0.01, 0.0, 0.01, 0.0, 0.0, 0.01, 0.0, 0.01, 0.0], "other_optical_frequencies_cm-1": [48, 80, 89, 95, 103, 117, 117, 132, 140, 145, 165, 167, 193, 194, 198, 208, 209, 213, 223, 224, 238, 246, 249, 275, 293, 305, 319, 327, 352, 376, 389, 408, 408, 445, 448, 453, 457, 494, 506, 515, 523, 526, 533, 565, 569, 570, 586, 614, 648, 669, 687, 718, 720, 745, 762, 814, 825, 994, 1010, 1023, 1028, 1032, 1064, 1070, 1076, 1103, 1115, 1151, 1176, 1657, 1657, 3449, 3453, 3545, 3549], "highest_polar_longitudinal_frequency_cm-1": 3572}, "ground_state": {"method": "r²SCAN+U", "program": "dft", "energy_above_hull_meV_per_atom": 0, "magnetic_order": "ferromagnetic", "kind_of_order_is_decided_in_this_method": false}, "notes_on_the_results": {"notes": ["Of the 4.69 that the ions add to the mean permittivity, 1.45 comes from the vibration at 48 cm⁻¹ (kinetic energy 91% K) and 0.44 from that at 85 cm⁻¹ (89% K). The polar vibrations' mean frequency, weighted by what each adds and taken over inverse squares, is 80 cm⁻¹.", "The lowest optical vibration's kinetic energy is 91% K, and the highest one's 93% H.", "The structure's symmetry forbids piezoelectricity.", "For comparison, the crystal was relaxed again and calculated wholly in PBEsol, with a U of 6.2 eV on Ni. Its volume there is 0.1% larger. Its gap on the k-mesh is then 4.37 eV. That gives a mean electronic permittivity of 2.64 and a static one of 7.91, with the lowest vibration at 44 cm⁻¹. That relaxation, and any run in PBEsol with phonons or Berry phases, count in this record's times, but not in its values.", "The remaining notes are on the crystal's structure and ground state.", "The magnetic order is undecided, since the lowest states are too close to rank with confidence."]}, "run_times": {"this_property": ["r²SCAN+U finite-difference Γ-point phonons with their ground state (50 atoms, 18 k-points, spin-polarised): 23 min on 16 vCPUs (AMD EPYC).", "r²SCAN+U single point with Berry-phase polarisation, 76 runs (50 atoms, 3×3×3 k-mesh, spin-polarised): 17 to 69 s each on 16 vCPUs, summing to 44 min.", "HSE06 single point (50 atoms, 9 k-points, spin-polarised): 65 s on 16 vCPUs (AMD EPYC).", "HSE06 DFPT permittivity and Born charges with their ground state (50 atoms, 9 k-points, further k-points of its own for the field's response, spin-polarised): 8.1 min on 32 vCPUs (AMD EPYC).", "PBEsol+U single point, 2 runs (50 atoms, spin-polarised): 9 s (18 k-points) and 30 s (84 k-points) on 16 vCPUs (AMD EPYC).", "PBEsol+U relaxation (50 atoms, 18 k-points, spin-polarised, 6 steps): 22 s on 16 vCPUs (AMD EPYC).", "PBEsol+U single point with band energies, 2 runs (50 atoms, 84 k-points, bands at 61 k-points, spin-polarised): 58 to 67 s each on 16 vCPUs (AMD EPYC).", "PBEsol+U DFPT Γ-point phonons, permittivity and Born charges with their ground state (50 atoms, 18 k-points, further k-points of its own for the field's response, spin-polarised): 2.8 min on 16 vCPUs (AMD EPYC).", "Together these used 24 vCPU-hours."]}}